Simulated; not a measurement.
{"molecule": "AlMe(iPr)", "what": "The cross section and rate for the ionisation of isopropyl(methyl)aluminium by electrons, with its polarisability, in the gas", "formula": "C4H10Al", "ligands": {"Me": "methyl", "iPr": "isopropyl"}, "about": "Each species is calculated as one molecule in vacuum, in its lowest form found. Molecules are chosen to fill series, and some have never been made.", "series": ["The ions of MMe(iPr), in the gas", "The ions of Al(iPr)X, in the gas", "The ions of AlMeX, in the gas", "The ions of AlMeₙ(iPr), in the gas", "The ions of AlMe₂₋ₙ(iPr)ₙ, in the gas"], "method": {"structure": "The lowest form found of the neutral, a doublet, from starts that the learned potential OrbMol-v2 proposed. It was relaxed in ωB97X-D3(BJ), in PySCF.", "cross_section": "The binary-encounter-Bethe (BEB) model of Kim and Rudd (Phys. Rev. A 50, 3954), a formula with no fitted constant, on the binding and kinetic energies of Hartree–Fock orbitals from PySCF 2.15.1. Those are in def2-TZVP. The level with the largest share (97%) of the orbital that ωB97X-D3(BJ)'s ion lacks is moved to ωB97M-V's vertical ionisation energy, as is any that lies above that, and the others keep Hartree–Fock's energies, which are often too deep. The rates depend strongly on those levels, so they're rougher than the peak. It's the total over all the ions that a collision gives, but leaves out excitation followed by autoionisation. Orbitals of like energies are listed together. Atoms beyond Ne have that basis uncontracted, and SBKJC core potentials, after Huo and Kim (Chem. Phys. Lett. 319, 576). Ionisation from those cores is left out.", "on_G₀W₀'s_levels": "The same sum, on ωB97X-D3(BJ)'s orbitals in that basis, with their binding energies from PySCF's G₀W₀ (density-fitted, by analytic continuation), and with no level moved. Each estimates a band of the photoelectron spectrum, without spin–orbit coupling, though beyond about 20 eV a real band often breaks up into satellites. Levels that DFT puts deeper than 40 eV only keep DFT's energies, and are marked so. A level's make-up is Löwdin's, in the free atoms' orbitals. Each spin has levels of its own, which only roughly stand for the ion's multiplets.", "dipole_and_polarisability": "ωB97M-V without its VV10 term, in PySCF, with all electrons in x2c-TZVPPall and diffuse functions. The polarisability is the electronic part alone, from the dipole in small static fields."}, "checks_against_measurements": ["On 13 measured peak cross sections of main-group molecules (etchants, CO2 and halides of Si, Ga, Ge and Sn), BEB on Hartree–Fock's levels is off by a mean of 1.54 Å² (20.6%), and it misses the limits that were set beforehand (20% in values, 50% in their differences, and 85% of those with the right sign). Its mean signed error is -9.8%, and its largest is 3.71 Å². Its differences between related molecules are 38% off, and 10 of the 11 that are clearly not zero have the right sign. On those 13, BEB on G₀W₀'s levels is off by 22.7%, and misses the limits too. On 7 more (alcohols, oxides of nitrogen and C2H2), which are too few to judge, the two are off by 12.5% and 20.6%, or 16.1% and 19.5% with a rough value for SiMe4.", "The rates, and the cross sections away from the peak, aren't checked.", "On 240 measured photoelectron bands up to 20 eV, of 50 small closed-shell molecules with no metal (matched in order), G₀W₀ is off by a mean of 0.24 eV (1.6%) and at most 1.0 eV, which passes the limit of 3% that was set beforehand. On 58 measured first bands of closed shells, many with heavy atoms, G₀W₀ is off by a mean of 0.15 eV (1.3%) and at most 0.5 eV, which passes the limit of 3% that was set beforehand. Radicals' aren't checked.", "On 16 measured polarisabilities (of hydrides, halides, three metallocenes and OsO4), ωB97M-V is off by a mean of 0.31 Å³ (3.6%), which passes the limit of 6% that was set beforehand, as do its trends. It had no case like this one, so this counts as unchecked."], "vertical_ionisation_energy_eV": {"ωB97M-V": 6.68, "PBE0-D3(BJ)": 6.84, "r²SCAN-D4": 6.86, "B2GP-PLYP-D3(BJ)": 6.77, "CCSD(T)": 6.81}, "Hartree–Fock_orbitals_[binding_eV,kinetic_eV,electrons]": [[7.5, 15.2, 1, "moved to the ionisation energy"], [9.6, 28.1, 1], [10.3, 28.7, 1], [12.2, 22.6, 1], [12.8, 30.0, 3], [12.8, 33.2, 1], [13.3, 21.8, 1], [14.4, 25.7, 6], [14.9, 26.7, 2], [16.1, 23.8, 2], [16.4, 23.1, 2], [21.1, 32.6, 2], [24.9, 33.2, 4], [28.2, 34.0, 2], [304.9, 435.9, 8]], "BEB_cross_section_Å²": {"8 eV": 0.359, "10 eV": 0.89, "12 eV": 1.56, "15 eV": 3.03, "20 eV": 6.49, "30 eV": 11.1, "50 eV": 14.5, "70 eV": 15.0, "100 eV": 14.2, "200 eV": 10.9, "500 eV": 6.21, "1000 eV": 3.72}, "its_peak": {"eV": 66, "Å²": 15.0}, "BEB_rate_coefficient_for_Maxwellian_electrons_m³_per_s": {"kT = 2 eV": {"value": 1.1e-15, "with_the_methods'_highest_and_lowest_ionisation_energies": [9.8e-16, 1.1e-15]}, "kT = 3 eV": {"value": 5.5e-15, "with_the_methods'_highest_and_lowest_ionisation_energies": [5.2e-15, 5.5e-15]}, "kT = 5 eV": {"value": 2.7e-14, "with_the_methods'_highest_and_lowest_ionisation_energies": [2.6e-14, 2.7e-14]}, "kT = 10 eV": {"value": 1.2e-13, "with_the_methods'_highest_and_lowest_ionisation_energies": [1.2e-13, 1.2e-13]}}, "on_G₀W₀'s_levels": {"G₀W₀_levels_[binding_eV,kinetic_eV,electrons,make-up]": [[7.2, 16.2, 1, "48% Al 3p, 24% Al 3s"], [9.2, 28.9, 1, "67% C 2p"], [9.6, 29.3, 1, "68% C 2p"], [11.7, 25.3, 1, "58% C 2p, 26% H 1s"], [12.0, 33.3, 2, "72% C 2p, 24% H 1s"], [12.1, 28.1, 2, "60% C 2p, 30% H 1s"], [12.4, 21.8, 1, "58% C 2p, 25% Al 3s"], [13.7, 26.5, 5, "60% C 2p, 37% H 1s"], [14.0, 26.5, 3, "65% C 2p, 32% H 1s"], [15.1, 24.0, 3, "67% C 2p, 25% H 1s"], [15.3, 23.0, 1, "68% C 2p, 24% H 1s"], [18.9, 33.3, 2, "33% C 2s, 32% H 1s"], [22.0, 34.1, 4, "50% C 2s, 36% H 1s"], [24.4, 34.7, 2, "62% C 2s, 24% H 1s"], [279.0, 435.5, 8, "99% C 1s", "DFT's"]], "BEB_cross_section_Å²": {"8 eV": 0.181, "10 eV": 0.709, "12 eV": 1.41, "15 eV": 3.35, "20 eV": 7.24, "30 eV": 12.4, "50 eV": 15.9, "70 eV": 16.3, "100 eV": 15.4, "200 eV": 11.7, "500 eV": 6.67, "1000 eV": 3.99}, "its_peak": {"eV": 65, "Å²": 16.3}, "BEB_rate_coefficient_for_Maxwellian_electrons_m³_per_s": {"kT = 2 eV": 9.1e-16, "kT = 3 eV": 5.3e-15, "kT = 5 eV": 2.8e-14, "kT = 10 eV": 1.3e-13}, "agreement": "Its first level, at 7.17 eV, is 7% above ωB97M-V's vertical ionisation energy. Its peak is 9% above that on Hartree–Fock's levels, and its rate at kT = 3 eV is 3% below theirs."}, "in_ωB97M-V": {"dipole_moment_D": 0.33, "mean_polarisability_Å³": 14.3}, "atoms_in_ωB97X-D3(BJ)_Å": "Al 0.000 0.000 0.000; C 1.394 0.065 -1.391; H 1.219 0.941 -2.043; H 2.389 0.204 -0.929; H 1.435 -0.826 -2.037; C 0.452 2.737 0.811; C 0.138 1.367 1.437; C -1.049 1.444 2.402; H 0.632 3.505 1.585; H 1.345 2.706 0.165; H -0.387 3.102 0.193; H 1.033 1.046 2.010; H -0.878 2.187 3.203; H -1.974 1.741 1.878; H -1.251 0.474 2.886", "run_times": ["ωB97X-D3(BJ) relaxations of a neutral species, with its vibrations, and its single points in four functionals and with spin–orbit coupling, and its ions at that structure, its Hartree–Fock orbitals and its dipole in small fields, in PySCF (15 atoms): 757 s on 4 vCPUs (AMD EPYC).", "ωB97X-D3(BJ) single points of a neutral and its cation, with the neutral's Hartree–Fock orbitals and G0W0 levels, in PySCF (15 atoms): 85 s on 4 vCPUs (Intel Xeon)."]}